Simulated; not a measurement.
{"formula": "Co3(C4O4)2(OH)2", "space_group": "C2/m", "property": "Bader charges", "method": {"name": "r²SCAN, with Bader's analysis of the density", "program": "our DFT code", "known_error": "In our tests on over 100 crystals, our DFT code's and VASP's mean charges of an element differed by 0.01 e in the median, and by about 0.3 e at most, in perchlorates, where our DFT code's match a calculation with all the electrons."}, "notes": ["Sites are numbered by element in the order of the structure's list, and are given only where an element's atoms differ by 0.05 e or more.", "A Bader charge is not an oxidation state: in a salt it's usually smaller, and in an alloy it also counts how the atoms share the space.", "Our own script averages the atoms' charges, and gives any maximum of the density on a bond between two like atoms of a non-metal or metalloid to those atoms.", "The remaining notes are on the crystal's structure and ground state.", "r²SCAN can choose the wrong magnetic order, or give one to a crystal that really has none."], "caution": "The crystal's structure or ground state is in some doubt; see the notes after the results.", "values": {"mean_charges_e": {"Co": 1.45, "H": 0.58, "C": 0.88, "O": -1.25}, "charges_of_unlike_sites_e": {"C1": 0.93, "C2": 0.83}, "mean_basin_volumes_Å3": {"Co": 9.1, "H": 3.4, "C": 8.1, "O": 15.0}}, "structure": {"cell": {"a": 9.583, "b": 12.597, "c": 5.425, "beta": 90.31}, "sites": [["Co", "2a", 0, 0, 0], ["Co", "4h", 0, 0.1232, 0.5], ["H", "4i", 0.2022, 0, 0.3413], ["C", "8j", 0.1914, 0.2428, 0.1611], ["C", "8j", 0.195, 0.1884, 0.9217], ["O", "4i", 0.1022, 0, 0.3265], ["O", "8j", 0.1212, 0.2375, 0.3527], ["O", "8j", 0.1284, 0.1127, 0.8239]], "relaxed_in": "r²SCAN", "starting_structure": "a measured one from the Crystallography Open Database"}, "ground_state": {"method": "r²SCAN", "program": "our DFT code", "energy_above_hull_meV_per_atom": 296, "magnetic_order": "ferromagnetic", "kind_of_order_is_decided_in_this_method": false}, "notes_on_the_results": {"notes": ["The basins leave out 24% of the cell, where the density is under 0.001 electrons per bohr³.", "The remaining notes are on the crystal's structure and ground state.", "The magnetic order is undecided, since the lowest states are too close to rank with confidence.", "The gap depends on the order: in r²SCAN and on the same k-points, another state, with opposed spins and no net moment, has a gap that is 0.11 eV wider.", "Without a U, the gap in r²SCAN of a compound with moments on an open d shell can be several times too narrow."]}, "run_times": {"this_property": ["Our DFT code, r²SCAN single point with Bader charges (23 atoms, 128 k-points, spin-polarised): 46 s on 16 vCPUs (AMD EPYC)."]}}